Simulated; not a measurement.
{"formula": "Na2CrBr4", "space_group": "C2/m", "property": "Bader charges", "method": {"name": "r²SCAN+U+rVV10 (U = 1 eV on Cr), with Bader's analysis of the density", "program": "our DFT code", "known_error": "In our tests on over 100 crystals, our DFT code's and VASP's mean charges of an element differed by 0.01 e in the median, and by about 0.3 e at most, in perchlorates, where our DFT code's match a calculation with all the electrons."}, "notes": ["A Bader charge is not an oxidation state: in a salt it's usually smaller, and in an alloy it also counts how the atoms share the space.", "Our own script averages the atoms' charges, and gives any maximum of the density on a bond between two like atoms of a non-metal or metalloid to those atoms.", "The remaining notes are on the crystal's structure and ground state.", "In our tests on five chlorides and bromides, the gap in r²SCAN with a U was up to 1.5 eV too narrow.", "r²SCAN+U+rVV10 can choose the wrong magnetic order, or give one to a crystal that really has none."], "values": {"mean_charges_e": {"Na": 0.87, "Cr": 1.27, "Br": -0.75}, "mean_basin_volumes_Å3": {"Na": 9.3, "Cr": 13.1, "Br": 39.4}}, "structure": {"cell": {"a": 8.295, "b": 11.419, "c": 4.084, "beta": 90.61}, "sites": [["Na", "4e", 0.25, 0.25, 0], ["Cr", "2c", 0, 0, 0.5], ["Br", "4h", 0, 0.2268, 0.5], ["Br", "4i", 0.2304, 0, 0.9241]], "relaxed_in": "r²SCAN+U+rVV10 (U = 1 eV on Cr)", "starting_structure": "a calculated one, made by putting other elements into a structure from the Materials Project or the Crystallography Open Database and relaxing it with the learned potential PET-OMat"}, "ground_state": {"method": "r²SCAN+U+rVV10", "program": "our DFT code", "energy_above_hull_meV_per_atom": 16, "magnetic_order": "antiferromagnetic"}, "notes_on_the_results": {"notes": ["The basins leave out 2% of the cell, where the density is under 0.001 electrons per bohr³."]}, "run_times": {"this_property": ["Our DFT code, r²SCAN+U+rVV10 single point with Bader charges (14 atoms, 5×5×5 k-mesh, spin-polarised): 18 s on 16 vCPUs (Intel Xeon)."]}}